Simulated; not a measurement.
{"formula": "ZrIrIn5", "space_group": "P4/mmm", "property": "Bader charges", "method": {"name": "r²SCAN, with Bader's analysis of the density", "program": "our DFT code", "known_error": "In our tests on over 100 crystals, our DFT code's and VASP's mean charges of an element differed by 0.01 e in the median, and by about 0.3 e at most, in perchlorates, where our DFT code's match a calculation with all the electrons."}, "notes": ["Sites are numbered by element in the order of the structure's list, and are given only where an element's atoms differ by 0.05 e or more.", "A Bader charge is not an oxidation state: in a salt it's usually smaller, and in an alloy it also counts how the atoms share the space.", "Our own script averages the atoms' charges, and gives any maximum of the density on a bond between two like atoms of a non-metal or metalloid to those atoms.", "Electrons between the atoms, as in an electride, count as an atom's unless the density has a maximum there.", "The values leave out spin–orbit coupling."], "values": {"mean_charges_e": {"Zr": 1.22, "Ir": -1.34, "In": 0.02}, "charges_of_unlike_sites_e": {"In1": -0.45, "In2": 0.14}, "mean_basin_volumes_Å3": {"Zr": 17.5, "Ir": 23.9, "In": 22.3}}, "structure": {"cell": {"a": 4.573, "c": 7.307}, "sites": [["Zr", "1a", 0, 0, 0], ["Ir", "1b", 0, 0, 0.5], ["In", "1c", 0.5, 0.5, 0], ["In", "4i", 0, 0.5, 0.2947]], "relaxed_in": "r²SCAN", "starting_structure": "a calculated one from the Alexandria database"}, "ground_state": {"method": "r²SCAN", "program": "our DFT code", "energy_above_hull_meV_per_atom": 34, "magnetic_order": "none"}, "run_times": {"this_property": ["Our DFT code, r²SCAN single point with Bader charges (7 atoms, 576 k-points): 19 s on 4 vCPUs (AMD EPYC)."]}}